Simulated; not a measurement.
{"formula": "PtGeS", "space_group": "P2_13", "property": "elastic stiffness", "method": {"name": "r²SCAN, from the stresses under strains of about 1% with the atoms relaxed, at 0 K", "program": "dft", "known_error": "In our tests of r²SCAN on semiconductors and insulators without moments, the bulk modulus was typically 6% from the measured one (167 crystals), and the shear modulus 4%, mostly too high (57)."}, "notes": ["The constants are the independent ones, in Voigt's notation.", "The first three moduli are a polycrystal's, as Hill's means of Reuss's and Voigt's bounds, and they give the sound speeds and the Debye temperature. The hydrostatic bulk modulus is a single crystal's, in the limit of zero pressure. The minimum conductivity is Cahill's estimate of what vibrations alone would carry in the same solid fully disordered, at high temperature, and isn't the crystal's.", "An elastically stable crystal can still have unstable vibrations.", "The values leave out spin–orbit coupling.", "The remaining notes are on the crystal's structure and ground state.", "The gap in r²SCAN is typically 20 to 30% too narrow, by our tests."], "values": {"bulk_modulus_GPa": 147, "shear_modulus_GPa": 87.2, "young_modulus_GPa": 218, "poisson_ratio": 0.25, "elastically_stable": true, "elastic_constants_GPa": {"C11": 300, "C12": 70.7, "C44": 72.4}, "density_g_per_cm3": 9.69, "hydrostatic_bulk_modulus_GPa": 147, "bulk_modulus_bounds_GPa": [147, 147], "shear_modulus_bounds_GPa": [84.9, 89.4], "universal_anisotropy_index": 0.26, "bulk_over_shear_modulus": 1.69, "young_moduli_along_x_y_z_GPa": [273, 273, 273], "linear_compressibilities_along_x_y_z_per_TPa": [2.26, 2.26, 2.26], "longitudinal_sound_speed_km_per_s": 5.21, "transverse_sound_speed_km_per_s": 3.0, "mean_sound_speed_km_per_s": 3.33, "debye_temperature_K": 385, "minimum_lattice_thermal_conductivity_W_per_m_K": 0.94}, "structure": {"cell": {"a": 5.901}, "sites": [["Pt", "4a", 0.2508, 0.2508, 0.2508], ["Ge", "4a", 0.8636, 0.8636, 0.8636], ["S", "4a", 0.6357, 0.6357, 0.6357]], "relaxed_in": "r²SCAN", "starting_structure": "a guess, made by putting other elements into another crystal's structure, and relaxing or resizing it with learned potentials"}, "ground_state": {"method": "r²SCAN", "program": "dft", "energy_above_hull_meV_per_atom": 18, "magnetic_order": "none"}, "notes_on_the_results": {"notes": ["The remaining notes are on the crystal's structure and ground state.", "The crystal lies 18 meV per atom above another structure of this formula, one from the Materials Project in space group Pca2_1."]}, "run_times": {"this_property": ["r²SCAN relaxation in a fixed cell for the elastic constants, 2 runs (12 atoms, 5×5×5 k-mesh, 4 steps): 15 to 20 s each on 16 vCPUs."]}}